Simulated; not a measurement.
{"formula": "InV2O6", "space_group": "C2", "property": "effective masses", "method": {"name": "r²SCAN+U without spin–orbit coupling or phonons, as the bare bands' conductivity masses, averaged over each edge's carriers at 300 K", "program": "The DFT code and BoltzTraP2 26.3.1"}, "notes": ["A carrier's mass is the harmonic mean over directions.", "The distance to the next band is the least at one k-point, among the states within 0.1 eV of the edge.", "A density-of-states mass is that of one band with both spins which would hold as many carriers.", "Spin–orbit coupling on its heavy atoms can change the masses markedly.", "The moments are held in their order, which a real crystal may have lost at 300 K. Another order, even of nearly the same energy, can halve or double a heavy mass.", "These masses can depend strongly on the U, and with the same U two codes differed by a quarter in one of our tests. Real carriers in such a crystal may hop as small polarons, which are left out.", "Coordinates of k are in the reciprocal axes of the conventional cell.", "The remaining notes are on the crystal's structure and ground state.", "r²SCAN+U can choose the wrong magnetic order, or give one to a crystal that really has none.", "A U can give moments to a compound with one d electron that really has none, as it does the metal SrVO₃, and VO₂, whose ions really pair.", "With a U, an order of the d orbitals can distort a crystal far more than it really does."], "caution": "Some of these results are doubtful; see the notes after them.", "values": {"electron_mass_mₑ": 1.9, "electron_masses_by_direction_mₑ": {"at 17° from the normal to the bc plane": 1.3, "along b": 2.0, "at 17° from c": 3.1}, "electron_density_of_states_mass_mₑ": 1.9, "effective_density_of_conduction_states_at_300_K_per_cm3": 6.6e+19, "conduction_bottom_at": "near k = (0.62, 0, −0.28)", "distance_to_the_next_conduction_band_of_its_spin_eV": 0.3, "distance_to_the_conduction_bottom_of_the_other_spin_eV": 0.18, "hole_mass_mₑ": 8.7, "hole_masses_by_direction_mₑ": {"at 7° from a": 7.2, "along b": 8.9, "at 7° from the normal to the ab plane": 10}, "hole_density_of_states_mass_mₑ": 12, "effective_density_of_valence_states_at_300_K_per_cm3": 1.1e+21, "valence_top_at": "near k = (0.53, 0, −0.14)", "distance_to_the_next_valence_band_of_its_spin_eV": 1.29, "distance_to_the_valence_top_of_the_other_spin_eV": 1.39}, "structure": {"cell": {"a": 4.894, "b": 8.614, "c": 4.609, "beta": 91.53}, "sites": [["In", "2a", 0, 0, 0], ["V", "2b", 0, 0.3445, 0.5], ["V", "2b", 0, 0.6643, 0.5], ["O", "4c", 0.1394, 0.4908, 0.2685], ["O", "4c", 0.1798, 0.1744, 0.2826], ["O", "4c", 0.1848, 0.8215, 0.2751]], "relaxed_in": "r²SCAN+U (U = 1 eV on V)", "starting_structure": "a calculated one from the Alexandria database"}, "ground_state": {"method": "r²SCAN+U", "program": "dft", "energy_above_hull_meV_per_atom": 57, "magnetic_order": "ferromagnetic"}, "notes_on_the_results": {"notes": ["HSE06 puts the valence top near k = (0.25, 0.49, 0.38), so the holes' masses may differ from these.", "The gap of these bands, 0.67 eV, is well under HSE06's, 1.97, but HSE06 can overstate the gaps of such compounds, so either may be the nearer.", "The remaining notes are on the crystal's structure and ground state.", "The crystal's relaxation began in space group P-31m with 9 atoms in the primitive cell, and didn't keep that symmetry."], "on_the_method": {"known_error": "We have no test on magnets or on bands as narrow as its holes', whose masses depend strongly on the functional and the U, and whose real carriers often hop as small polarons."}}, "run_times": {"this_property": ["r²SCAN+U single point with band energies, 6 runs (9 atoms, 8×8×8 k-mesh, spin-polarised): from 19 s (bands at 2 k-points) to 34 s (bands at 320 k-points) on 16 vCPUs (AMD EPYC), summing to 2.6 min.", "BoltzTraP2, band interpolation and Boltzmann transport (9 atoms, 5 bands, 666 irreducible k-points): 11 s on 4 vCPUs (Intel Xeon).", "Together these used 42 vCPU-minutes."]}}